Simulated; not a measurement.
{"material": "amorphous SiO₂/largely crystalline HfO₂ with an oxide layer of 50% P and 50% Y", "family": "dipole layers between amorphous silica and largely crystalline hafnia", "design": {"dopant": "P", "codopant": "Y", "share": 50}, "added_cations_1e14_per_cm2": {"P": 3.63, "Y": 3.63}, "method": "Learned potentials made this structure. NEP89 quenched the two films, and PET-MAD relaxed them, and then, with every mass set to 25 u, melted the middle of the stack at 5000 K, held it at 3200 K for 4.5 ps, cooled it to 1400 K in 9 ps and then to 100 K, and relaxed it. r²SCAN at 500 eV (PAW, Γ point, dipole correction) then relaxed it for up to 12 steps, towards 0.12 eV/Å. Atoms tagged 0 stayed where the potentials put them, and those tagged 2 moved as one body. A threshold shift is the vacuum step of a blank, which is the same stack with a layer of HfO₂, less this stack's. In trials with P alone, no chain of bonds joined the silica to the hafnia in 3 of 16 cells. The shift of such a cell is that of two separate faces with the oxide between them, and not of a bonded gate stack.", "check_against_measurements": "This method missed its check: for six elements, differences between mean shifts were 0.32 V off, where 0.25 was allowed and predicting no change gives 0.44. That supports a large change's direction, and not its size. The other quantities are unchecked. No measured shift was compared for P. Measured with Y alone, in other stacks: −0.14 V for 0.1 nm of its oxide, and −0.22 V for 0.7 nm (Zheng et al., IEEE Transactions on Electron Devices, 2022).", "limits": "There is no silicon channel, gate metal or fixed charge, and the layer was put at the interface by hand. The potentials have no explicit long-range electrostatics. PET-MAD's energies favour large dipoles more than r²SCAN's do, so it probably exaggerates differences between layers. The slab's free faces can set its gap.", "note": "This is one small glass. Its step scatters by about 0.8 V from glass to glass, so only the mean of many is a prediction. A state's shares are as the DFT code divides it among the atoms, and another division would give other shares.", "caution": "Some of these results are doubtful; see the notes after them.", "zero_of_the_shifts": "The blank only adds HfO₂ to HfO₂, which should shift nothing, yet its vacuum step lies 0.26 ± 0.05 V from that of the stack with no layer, for an unknown cause. So the zero of these shifts is unsure by about that much, and those from the blank were mostly more negative than the measured ones.", "threshold_shift_of_all_cells_V": {"mean": -0.352, "standard_error": 0.103, "cells": 126, "mean_from_the_stack_with_no_layer": -0.091}, "r2SCAN": {"vacuum_step_hafnia_less_silica_eV": -2.773, "slab_gap_eV": 3.092, "highest_filled_state_shares": {"Si": 0.03, "O": 0.96, "Hf": 0.0, "P": 0.0, "Y": 0.01}, "lowest_empty_state_shares": {"Si": 0.0, "O": 0.42, "Hf": 0.58, "P": 0.0, "Y": 0.0}, "threshold_shift_V": 0.751, "largest_force_left_eV_per_angstrom": 0.574, "dopants": {"P": {"effective_coordination_number": 3.87, "oxygen_bond_angstrom": 1.533, "share_of_its_oxygens_on_Si": 0.2, "share_of_its_oxygens_on_Hf": 0.47}, "Y": {"effective_coordination_number": 5.17, "oxygen_bond_angstrom": 2.247, "share_of_its_oxygens_on_Si": 0.35, "share_of_its_oxygens_on_Hf": 0.5}}, "Si_O_Si_bridges": 43, "oxygens_on_one_Si": 10, "O_O_bonds": 0}, "structure_from_the_learned_potentials": {"cell_angstrom": [10.5, 10.5, 30.0], "elements": "Si O Si O Si O Si Si O O O Si O Si O O O Si O O O O Si O Si O O O O Si O O O O O O Si Si Si Si Si O O O O O Si O O O O O O O O O Si O O O Si Si O O O Si O Si O O Si Si O O Hf Hf O O Hf O Hf O O O O Hf Hf O Hf O Hf O O Hf O O O O O Hf O Hf O O O O Hf O O O O Hf O O Hf O O Hf Hf O O Hf O Hf Hf O Hf O O O Hf O O O Hf O O O O O O Hf Hf O O O P O Y O O Y O P P O Y O O Y P O O O O O O O", "tags": "010100001111110111111101100110010010111010000111100000100001010011010010121221122121122112221112211121211111221211112211122212121221221222121222111111111111111111111111", "positions_angstrom": [[3.743, 9.258, 7.347], [3.461, 2.94, 10.965], [0.996, 9.025, 6.506], [4.223, 0.515, 10.259], [5.669, 6.847, 7.514], [3.729, 0.395, 7.561], [1.188, 6.043, 6.187], [9.689, 3.949, 5.955], [7.539, 10.484, 12.029], [7.699, 5.608, 13.661], [0.842, 2.601, 11.576], [8.742, 1.17, 9.36], [1.027, 7.696, 10.445], [2.356, 2.404, 12.026], [6.398, 7.084, 8.939], [9.772, 6.521, 12.094], [4.146, 1.928, 14.929], [8.547, 5.507, 12.267], [0.108, 4.464, 9.985], [9.068, 10.267, 10.011], [6.963, 7.529, 15.418], [2.654, 0.871, 12.382], [3.985, 4.706, 6.308], [9.256, 4.046, 12.294], [3.136, 10.289, 11.231], [5.349, 4.508, 5.382], [6.988, 3.467, 7.216], [8.954, 2.392, 10.378], [3.64, 8.953, 11.879], [10.188, 5.199, 8.621], [9.614, 4.097, 7.582], [9.891, 9.063, 12.154], [8.946, 6.193, 8.905], [3.477, 3.138, 6.546], [3.396, 4.259, 15.482], [4.702, 2.614, 8.628], [4.8, 0.391, 14.715], [8.574, 9.47, 11.309], [4.654, 2.068, 10.207], [4.295, 1.884, 7.244], [10.038, 3.373, 11.048], [2.595, 9.152, 6.198], [4.532, 5.652, 7.558], [8.241, 4.316, 5.25], [0.747, 9.041, 8.117], [5.988, 2.08, 11.149], [6.418, 6.423, 14.391], [7.91, 8.135, 10.684], [5.254, 6.871, 13.432], [8.18, 1.117, 6.212], [0.695, 7.567, 5.839], [9.844, 1.242, 8.221], [0.072, 10.287, 6.018], [0.232, 5.026, 5.369], [1.804, 10.137, 10.299], [2.716, 5.594, 5.783], [6.854, 4.629, 6.064], [5.634, 1.477, 6.431], [7.288, 1.22, 8.622], [5.297, 0.394, 13.187], [9.772, 1.103, 6.57], [6.546, 1.207, 12.448], [5.046, 8.304, 7.011], [3.22, 8.6, 8.74], [7.531, 5.633, 10.998], [7.715, 6.772, 9.841], [6.85, 6.189, 6.574], [1.687, 8.79, 9.418], [0.929, 5.877, 7.798], [10.278, 2.436, 5.771], [0.355, 7.734, 11.996], [7.044, 1.832, 7.126], [0.533, 6.679, 19.667], [3.09, 3.097, 22.738], [2.542, 1.864, 17.715], [1.841, 6.589, 24.324], [5.945, 4.843, 24.748], [7.23, 7.927, 19.959], [4.406, 10.114, 20.118], [0.695, 4.84, 24.75], [1.842, 3.091, 24.324], [4.119, 1.352, 21.139], [8.34, 3.09, 22.738], [6.434, 0.19, 20.115], [5.018, 8.666, 18.553], [9.753, 8.339, 23.22], [7.092, 3.091, 24.324], [5.847, 6.125, 18.176], [3.568, 3.172, 20.376], [0.697, 8.34, 24.744], [4.504, 8.343, 23.22], [5.619, 10.093, 22.934], [4.194, 5.136, 21.022], [4.712, 4.897, 16.959], [4.168, 0.888, 18.373], [0.697, 1.341, 24.747], [8.339, 6.594, 22.737], [9.494, 4.724, 21.144], [9.457, 10.148, 19.315], [3.295, 8.183, 17.671], [3.138, 4.844, 24.696], [5.4, 6.767, 20.001], [0.367, 6.588, 22.934], [1.246, 0.42, 17.823], [1.196, 8.093, 17.638], [4.63, 8.301, 21.131], [8.106, 9.72, 20.578], [9.521, 8.248, 21.173], [0.37, 3.091, 22.934], [3.088, 10.09, 22.736], [2.488, 9.422, 19.773], [9.754, 4.839, 23.221], [1.804, 2.015, 19.724], [8.05, 1.714, 16.525], [10.473, 3.13, 20.25], [3.424, 3.673, 18.38], [8.389, 1.345, 24.695], [1.84, 10.09, 24.321], [0.854, 0.079, 19.685], [10.237, 1.347, 21.112], [5.635, 3.075, 19.986], [9.754, 1.342, 23.22], [5.946, 1.341, 24.749], [7.09, 6.592, 24.323], [7.245, 3.585, 20.943], [3.139, 8.341, 24.694], [8.758, 6.545, 20.37], [3.138, 1.343, 24.689], [3.304, 6.747, 19.197], [8.386, 4.842, 24.692], [4.504, 4.842, 23.221], [6.951, 5.523, 20.691], [8.389, 8.342, 24.696], [8.338, 10.093, 22.738], [2.3, 6.208, 20.8], [5.618, 3.092, 22.935], [3.089, 6.592, 22.737], [5.947, 8.344, 24.747], [3.759, 6.848, 16.442], [0.365, 10.09, 22.934], [6.099, 0.546, 15.692], [4.506, 1.341, 23.218], [7.092, 10.092, 24.325], [5.618, 6.593, 22.933], [7.34, 10.114, 17.493], [9.116, 4.3, 16.272], [0.204, 7.126, 18.197], [2.491, 3.208, 13.47], [7.34, 3.448, 15.2], [7.138, 2.239, 13.506], [5.942, 5.174, 15.359], [3.459, 7.98, 13.707], [8.759, 5.17, 18.644], [9.711, 4.617, 17.587], [7.645, 0.281, 16.096], [5.888, 3.303, 17.016], [7.094, 7.94, 17.41], [8.467, 10.019, 15.167], [1.446, 7.577, 13.136], [6.494, 1.692, 18.311], [2.963, 2.941, 14.904], [0.268, 5.832, 17.301], [9.264, 7.602, 18.31], [0.096, 3.519, 18.221], [8.381, 2.653, 19.719], [3.856, 9.692, 15.211], [1.904, 2.323, 15.813], [1.697, 4.378, 20.683]]}, "structure_after_r2SCAN": {"cell_angstrom": [10.5, 10.5, 30.0], "elements": "Si O Si O Si O Si Si O O O Si O Si O O O Si O O O O Si O Si O O O O Si O O O O O O Si Si Si Si Si O O O O O Si O O O O O O O O O Si O O O Si Si O O O Si O Si O O Si Si O O Hf Hf O O Hf O Hf O O O O Hf Hf O Hf O Hf O O Hf O O O O O Hf O Hf O O O O Hf O O O O Hf O O Hf O O Hf Hf O O Hf O Hf Hf O Hf O O O Hf O O O Hf O O O O O O Hf Hf O O O P O Y O O Y O P P O Y O O Y P O O O O O O O", "tags": "010100001111110111111101100110010010111010000111100000100001010011010010121221122121122112221112211121211111221211112211122212121221221222121222111111111111111111111111", "positions_angstrom": [[3.743, 9.258, 7.347], [3.499, 2.939, 10.913], [0.996, 9.025, 6.506], [4.256, 0.513, 10.261], [5.669, 6.847, 7.514], [3.729, 0.395, 7.561], [1.188, 6.043, 6.187], [9.689, 3.949, 5.955], [7.513, 10.435, 12.099], [7.881, 5.775, 13.543], [0.883, 2.606, 11.592], [8.74, 1.147, 9.354], [1.085, 7.712, 10.416], [2.41, 2.414, 11.976], [6.398, 7.084, 8.939], [9.901, 6.483, 11.932], [3.958, 1.908, 15.213], [8.658, 5.523, 12.148], [0.11, 4.437, 9.974], [9.006, 10.234, 10.016], [6.917, 7.754, 15.094], [2.684, 0.893, 12.378], [3.985, 4.706, 6.308], [9.308, 4.04, 12.292], [3.164, 10.306, 11.234], [5.349, 4.508, 5.382], [6.988, 3.467, 7.216], [8.987, 2.336, 10.412], [3.708, 9.011, 11.927], [10.188, 5.199, 8.621], [9.614, 4.097, 7.582], [9.896, 9.035, 12.143], [8.946, 6.193, 8.905], [3.477, 3.138, 6.546], [3.725, 4.418, 15.246], [4.702, 2.614, 8.628], [4.878, 0.546, 14.803], [8.551, 9.439, 11.328], [4.695, 2.061, 10.185], [4.295, 1.884, 7.244], [10.07, 3.341, 11.038], [2.595, 9.152, 6.198], [4.532, 5.652, 7.558], [8.241, 4.316, 5.25], [0.747, 9.041, 8.117], [6.032, 2.068, 11.128], [6.514, 6.548, 14.125], [7.89, 8.086, 10.74], [5.337, 6.835, 13.116], [8.18, 1.117, 6.212], [0.695, 7.567, 5.839], [9.844, 1.242, 8.221], [0.072, 10.287, 6.018], [0.232, 5.026, 5.369], [1.83, 10.146, 10.31], [2.716, 5.594, 5.783], [6.854, 4.629, 6.064], [5.634, 1.477, 6.431], [7.288, 1.22, 8.622], [5.268, 0.578, 13.258], [9.772, 1.103, 6.57], [6.583, 1.238, 12.446], [5.046, 8.304, 7.011], [3.22, 8.6, 8.74], [7.577, 5.569, 10.94], [7.711, 6.76, 9.826], [6.85, 6.189, 6.574], [1.71, 8.815, 9.398], [0.929, 5.877, 7.798], [10.278, 2.436, 5.771], [0.415, 7.748, 11.939], [7.044, 1.832, 7.126], [0.879, 7.119, 19.319], [3.399, 3.562, 22.47], [2.853, 2.177, 17.467], [2.15, 7.054, 24.056], [6.253, 5.309, 24.48], [7.582, 8.352, 19.545], [4.63, 10.505, 19.874], [1.003, 5.305, 24.483], [2.15, 3.557, 24.056], [4.374, 1.792, 20.88], [8.648, 3.556, 22.471], [6.661, 0.614, 20.006], [5.273, 9.0, 18.272], [10.062, 8.805, 22.952], [7.4, 3.557, 24.057], [6.179, 6.5, 17.805], [3.856, 3.616, 20.133], [1.006, 8.805, 24.477], [4.812, 8.809, 22.952], [5.927, 10.558, 22.667], [4.517, 5.582, 20.763], [5.021, 5.171, 16.754], [4.474, 1.211, 18.167], [1.005, 1.807, 24.479], [8.647, 7.06, 22.47], [9.807, 5.211, 20.865], [9.709, 10.7, 19.082], [3.72, 8.564, 17.099], [3.446, 5.31, 24.428], [5.707, 7.224, 19.606], [0.676, 7.053, 22.667], [1.61, 0.718, 17.636], [1.658, 8.441, 17.258], [4.954, 8.693, 20.86], [8.359, 10.134, 20.273], [9.827, 8.71, 20.888], [0.678, 3.557, 22.666], [3.397, 10.556, 22.469], [2.674, 9.816, 19.775], [10.063, 5.305, 22.953], [2.082, 2.444, 19.445], [8.315, 1.892, 16.274], [10.81, 3.614, 20.015], [3.751, 4.01, 18.12], [8.697, 1.81, 24.428], [2.149, 10.555, 24.054], [1.123, 0.517, 19.51], [10.544, 1.842, 20.884], [5.929, 3.531, 19.78], [10.063, 1.808, 22.953], [6.255, 1.807, 24.482], [7.399, 7.058, 24.055], [7.534, 4.089, 20.706], [3.447, 8.807, 24.427], [9.09, 7.011, 20.048], [3.447, 1.809, 24.422], [3.658, 7.094, 18.862], [8.694, 5.308, 24.425], [4.812, 5.308, 22.953], [7.274, 6.008, 20.377], [8.698, 8.808, 24.428], [8.647, 10.559, 22.471], [2.667, 6.704, 20.468], [5.926, 3.558, 22.668], [3.398, 7.058, 22.47], [6.256, 8.81, 24.479], [4.014, 7.04, 16.036], [0.674, 10.556, 22.667], [6.235, 0.738, 15.669], [4.815, 1.807, 22.951], [7.401, 10.557, 24.058], [5.926, 7.059, 22.665], [7.475, 10.472, 17.563], [9.394, 4.645, 16.022], [0.601, 7.559, 17.839], [2.675, 3.271, 13.367], [7.651, 3.683, 14.977], [7.234, 2.271, 13.459], [6.133, 5.292, 15.099], [3.546, 7.846, 13.622], [9.032, 5.737, 18.295], [9.994, 5.077, 17.303], [7.767, 0.478, 16.109], [6.236, 3.594, 16.823], [7.558, 8.274, 16.983], [8.478, 9.886, 15.396], [1.499, 7.586, 13.093], [6.813, 2.11, 18.228], [3.014, 3.173, 14.839], [0.576, 6.244, 16.955], [9.709, 8.148, 17.903], [0.342, 4.015, 18.022], [8.651, 3.144, 19.489], [4.038, 9.759, 15.355], [1.852, 2.877, 15.758], [2.022, 4.854, 20.41]]}, "notes_on_the_results": {"known_limit": "The melt's height was fixed by an assumed volume for each oxide, mostly near its crystal's, so the added thickness largely repeats that input, and says little about which volumes suit a glass. Also, the blank's own HfO₂ opens about two Si–O–Si bridges a cell, and leaves about four more oxygens on one Si, so a gain in bridges against the blank needn't mean that a layer makes any. "}, "run_times": ["melt and quench of 2 cells with the learned potential PET-MAD, 64 runs (168 atoms): 2,067 to 4,628 s each on 4 vCPUs (AMD EPYC, Intel Xeon).", "r²SCAN relaxation, 128 runs (168 atoms): 126 to 1,154 s each on 16 vCPUs (AMD EPYC, Intel Xeon).", "HSE06 single point, 4 runs (168 atoms): 426 to 1,003 s each on 16 vCPUs (AMD EPYC, Intel Xeon)."]}